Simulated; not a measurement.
{"material": "amorphous Mg₀.₉P₀.₁O₁.₁₅ on GaN", "family": "amorphous insulators on GaN and silicon carbide", "design": {"channel": "GaN", "host": "Mg", "guest": "P", "share": 0.1, "nitrogen": 0}, "what": "one periodic stack of amorphous Mg₀.₉P₀.₁O₁.₁₅ and GaN(0001), with two interfaces", "formula": "Ga120Mg56H18N120O80P6", "method": "Quenched from the melt with the learned potential PET-MAD, and partly relaxed in r²SCAN with the channel's inner planes held. The barriers use this stack's line-up, HSE06 edges for the channel, and dielectric-dependent PBE0 edges for the vibrating glass. The channel is two mirrored halves, whose backs are capped with hydrogen and face each other across a gap.", "check_against_measurements": {"summary": "Barriers for holes were compared with 18 photoemission values from three groups, mostly of simple oxides on GaN. A change of insulator within one group's values was 0.63 eV off, against 1.03 eV for predicting no change, but among the metal oxides alone it was hardly better than predicting no change. Barriers for electrons failed the same check (1.6 eV off, no better than no change), and oxynitrides, the interface's own dipole and the other properties are unchecked.", "properties": {"barrier for holes": {"bar": "missed, with an error in a change of 0.63 eV, where 0.5 was allowed and predicting no change gives 1.03", "least_change_taken_as_resolved": "0.65 eV"}}, "failed": {"barrier for electrons": "an error in a change of 1.63 eV, against a bar of 0.50 and 1.60 for predicting no change"}}, "known_limit": "Against 12 measured cases on GaN and SiC, ten of this method's conduction edges were within about 0.8 eV, as often high as low. MgO's was about 3 eV too low, and that of an oxide of Al and Ti 1.5 eV too high. So a change in the barrier for electrons between insulators was no better than predicting none.", "caveats": ["By our own rule, a cell is partly crystallised if its cations' strongest Bragg peak is over half a perfect crystal's. Glassy ones have 0.15 to 0.4 of it, and some lie between.", "The hybrid's gaps of these glasses can miss those of real films by about 2 eV either way. Silica's is 9.9 eV against a measured 8.9 (Afanas'ev and Stesmans, 2000), and MgO's barriers on GaN are 2.3 eV for holes and 0.1 for electrons, against a measured 1.2 and 2.8 (Supardan and colleagues, 2019)."], "why_null": "On GaN, this method put the conduction edge about 3 eV too low for MgO, and 1.5 eV too high for an oxide of Al and Ti, so it gives no barrier for electrons for insulators like those.", "against_photoemission": "This very pair wasn't compared. In the check's MgO on GaN, the insulator's conduction edge over the channel's valence edge is 2.91 eV below one group's measured value, and the barrier for holes is 1.12 eV above one group's measured value. This design may miss by another amount.", "quench_ps": 13.8, "partly_crystallised": false, "strongest_bragg_peak_of_the_cations": 0.474, "barriers_ev": {"electrons": null, "holes": 2.746}, "r2scan_gap_at_one_k_point_ev": 2.163, "largest_force_left_ev_angstrom": 0.126, "structure_from_learned_potential": {"lattice_angstrom": [[9.567, 5.524, 0.0], [-9.567, 5.524, 0.0], [0.0, 0.0, 46.394]], "sites_fractional": [["Ga", 0.0069, 0.5065, 0.6049], ["Ga", 0.1712, 0.8377, 0.6048], ["Ga", 0.0073, 0.0066, 0.6036], ["Ga", 0.1738, 0.3401, 0.6053], ["Ga", 0.3387, 0.6767, 0.6052], ["Ga", 0.3405, 0.1759, 0.606], ["Ga", 0.5046, 0.5079, 0.6055], ["Ga", 0.6728, 0.8405, 0.6046], ["Ga", 0.5062, 0.0094, 0.6066], ["Ga", 0.673, 0.3407, 0.6049], ["Ga", 0.8403, 0.6727, 0.6049], ["Ga", 0.842, 0.1733, 0.6039], ["N", 0.1719, 0.6726, 0.5906], ["N", 0.3391, 0.0074, 0.5919], ["N", 0.1745, 0.1744, 0.5909], ["N", 0.3388, 0.5087, 0.5914], ["N", 0.506, 0.8427, 0.5916], ["N", 0.5059, 0.3411, 0.5914], ["N", 0.6722, 0.6726, 0.5913], ["N", 0.839, 0.0051, 0.5903], ["N", 0.6723, 0.1727, 0.5915], ["N", 0.8393, 0.5055, 0.5909], ["N", 0.0056, 0.8385, 0.5905], ["N", 0.0078, 0.3402, 0.5908], ["Ga", 0.1672, 0.6673, 0.5488], ["Ga", 0.3343, 0.0011, 0.5495], ["Ga", 0.1681, 0.1679, 0.5489], ["Ga", 0.334, 0.5011, 0.5492], ["Ga", 0.5007, 0.8347, 0.5493], ["Ga", 0.5006, 0.3342, 0.5492], ["Ga", 0.6673, 0.6672, 0.5491], ["Ga", 0.8339, 0.0004, 0.5486], ["Ga", 0.667, 0.1671, 0.5492], ["Ga", 0.8341, 0.5006, 0.549], ["Ga", 0.0006, 0.8336, 0.5487], ["Ga", 0.0013, 0.3344, 0.5489], ["N", 0.0, 0.5, 0.535], ["N", 0.1667, 0.8333, 0.535], ["N", 0.0, 0.0, 0.535], ["N", 0.1667, 0.3333, 0.535], ["N", 0.3333, 0.6667, 0.535], ["N", 0.3333, 0.1667, 0.535], ["N", 0.5, 0.5, 0.535], ["N", 0.6667, 0.8333, 0.535], ["N", 0.5, 0.0, 0.535], ["N", 0.6667, 0.3333, 0.535], ["N", 0.8333, 0.6667, 0.535], ["N", 0.8333, 0.1667, 0.535], ["Ga", 0.0, 0.5, 0.4928], ["Ga", 0.1667, 0.8333, 0.4928], ["Ga", 0.0, 0.0, 0.4928], ["Ga", 0.1667, 0.3333, 0.4928], ["Ga", 0.3333, 0.6667, 0.4928], ["Ga", 0.3333, 0.1667, 0.4928], ["Ga", 0.5, 0.5, 0.4928], ["Ga", 0.6667, 0.8333, 0.4928], ["Ga", 0.5, 0.0, 0.4928], ["Ga", 0.6667, 0.3333, 0.4928], ["Ga", 0.8333, 0.6667, 0.4928], ["Ga", 0.8333, 0.1667, 0.4928], ["N", 0.1667, 0.6667, 0.479], ["N", 0.3333, 1.0, 0.479], ["N", 0.1667, 0.1667, 0.479], ["N", 0.3333, 0.5, 0.479], ["N", 0.5, 0.8333, 0.479], ["N", 0.5, 0.3333, 0.479], ["N", 0.6667, 0.6667, 0.479], ["N", 0.8333, 1.0, 0.479], ["N", 0.6667, 0.1667, 0.479], ["N", 0.8333, 0.5, 0.479], ["N", 0.0, 0.8333, 0.479], ["N", 1.0, 0.3333, 0.479], ["Ga", 0.1667, 0.6667, 0.4368], ["Ga", 0.3333, 1.0, 0.4368], ["Ga", 0.1667, 0.1667, 0.4368], ["Ga", 0.3333, 0.5, 0.4368], ["Ga", 0.5, 0.8333, 0.4368], ["Ga", 0.5, 0.3333, 0.4368], ["Ga", 0.6667, 0.6667, 0.4368], ["Ga", 0.8333, 1.0, 0.4368], ["Ga", 0.6667, 0.1667, 0.4368], ["Ga", 0.8333, 0.5, 0.4368], ["Ga", 0.0, 0.8333, 0.4368], ["Ga", 1.0, 0.3333, 0.4368], ["N", 0.0, 0.5, 0.423], ["N", 0.1667, 0.8333, 0.423], ["N", 0.0, 0.0, 0.423], ["N", 0.1667, 0.3333, 0.423], ["N", 0.3333, 0.6667, 0.423], ["N", 0.3333, 0.1667, 0.423], ["N", 0.5, 0.5, 0.423], ["N", 0.6667, 0.8333, 0.423], ["N", 0.5, 0.0, 0.423], ["N", 0.6667, 0.3333, 0.423], ["N", 0.8333, 0.6667, 0.423], ["N", 0.8333, 0.1667, 0.423], ["Ga", 0.0, 0.5, 0.3808], ["Ga", 0.1667, 0.8333, 0.3808], ["Ga", 0.0, 0.0, 0.3808], ["Ga", 0.1667, 0.3333, 0.3808], ["Ga", 0.3333, 0.6667, 0.3808], ["Ga", 0.3333, 0.1667, 0.3808], ["Ga", 0.5, 0.5, 0.3808], ["Ga", 0.6667, 0.8333, 0.3808], ["Ga", 0.5, 0.0, 0.3808], ["Ga", 0.6667, 0.3333, 0.3808], ["Ga", 0.8333, 0.6667, 0.3808], ["Ga", 0.8333, 0.1667, 0.3808], ["N", 0.1667, 0.6667, 0.3671], ["N", 0.3333, 1.0, 0.3671], ["N", 0.1667, 0.1667, 0.3671], ["N", 0.3333, 0.5, 0.3671], ["N", 0.5, 0.8333, 0.3671], ["N", 0.5, 0.3333, 0.3671], ["N", 0.6667, 0.6667, 0.3671], ["N", 0.8333, 1.0, 0.3671], ["N", 0.6667, 0.1667, 0.3671], ["N", 0.8333, 0.5, 0.3671], ["N", 0.0, 0.8333, 0.3671], ["N", 1.0, 0.3333, 0.3671], ["H", 0.3333, 1.0, 0.3451], ["H", 0.1667, 0.1667, 0.3451], ["H", 0.3333, 0.5, 0.3451], ["H", 0.5, 0.8333, 0.3451], ["H", 0.6667, 0.6667, 0.3451], ["H", 0.6667, 0.1667, 0.3451], ["H", 0.8333, 0.5, 0.3451], ["H", 0.0, 0.8333, 0.3451], ["H", 1.0, 0.3333, 0.3451], ["Ga", 0.9975, 0.4979, 0.0028], ["Ga", 0.166, 0.8304, 0.0002], ["Ga", 0.998, 0.9972, 0.9972], ["Ga", 0.1651, 0.3293, 0.9983], ["Ga", 0.3289, 0.6623, 0.9995], ["Ga", 0.3302, 0.1632, 0.0004], ["Ga", 0.5001, 0.4989, 0.9983], ["Ga", 0.6639, 0.8349, 0.0005], ["Ga", 0.4986, 0.0014, 0.0013], ["Ga", 0.6664, 0.3321, 0.0041], ["Ga", 0.8319, 0.6644, 0.0024], ["Ga", 0.8293, 0.1635, 0.999], ["N", 0.164, 0.663, 0.0144], ["N", 0.331, 0.9989, 0.0149], ["N", 0.1622, 0.1628, 0.0132], ["N", 0.3318, 0.4965, 0.013], ["N", 0.4948, 0.8308, 0.014], ["N", 0.4982, 0.3326, 0.0138], ["N", 0.665, 0.6655, 0.0134], ["N", 0.8343, 0.9988, 0.0136], ["N", 0.6666, 0.1662, 0.015], ["N", 0.8328, 0.4996, 0.0158], ["N", 0.9981, 0.8322, 0.0132], ["N", 0.9989, 0.3311, 0.0131], ["Ga", 0.1672, 0.6669, 0.0563], ["Ga", 0.3332, 0.0001, 0.0563], ["Ga", 0.1655, 0.1659, 0.0553], ["Ga", 0.333, 0.4993, 0.0552], ["Ga", 0.4992, 0.8328, 0.0559], ["Ga", 0.4989, 0.3335, 0.056], ["Ga", 0.6658, 0.6663, 0.0558], ["Ga", 0.8342, 0.9999, 0.0554], ["Ga", 0.6671, 0.1658, 0.0566], ["Ga", 0.8338, 0.5004, 0.0574], ["Ga", 0.0005, 0.8345, 0.0556], ["Ga", 0.0001, 0.3322, 0.0556], ["N", 0.0, 0.5, 0.0698], ["N", 0.1667, 0.8333, 0.0698], ["N", 0.0, 0.0, 0.0698], ["N", 0.1667, 0.3333, 0.0698], ["N", 0.3333, 0.6667, 0.0698], ["N", 0.3333, 0.1667, 0.0698], ["N", 0.5, 0.5, 0.0698], ["N", 0.6667, 0.8333, 0.0698], ["N", 0.5, 0.0, 0.0698], ["N", 0.6667, 0.3333, 0.0698], ["N", 0.8333, 0.6667, 0.0698], ["N", 0.8333, 0.1667, 0.0698], ["Ga", 0.0, 0.5, 0.112], ["Ga", 0.1667, 0.8333, 0.112], ["Ga", 0.0, 0.0, 0.112], ["Ga", 0.1667, 0.3333, 0.112], ["Ga", 0.3333, 0.6667, 0.112], ["Ga", 0.3333, 0.1667, 0.112], ["Ga", 0.5, 0.5, 0.112], ["Ga", 0.6667, 0.8333, 0.112], ["Ga", 0.5, 0.0, 0.112], ["Ga", 0.6667, 0.3333, 0.112], ["Ga", 0.8333, 0.6667, 0.112], ["Ga", 0.8333, 0.1667, 0.112], ["N", 0.1667, 0.6667, 0.1258], ["N", 0.3333, 1.0, 0.1258], ["N", 0.1667, 0.1667, 0.1258], ["N", 0.3333, 0.5, 0.1258], ["N", 0.5, 0.8333, 0.1258], ["N", 0.5, 0.3333, 0.1258], ["N", 0.6667, 0.6667, 0.1258], ["N", 0.8333, 1.0, 0.1258], ["N", 0.6667, 0.1667, 0.1258], ["N", 0.8333, 0.5, 0.1258], ["N", 0.0, 0.8333, 0.1258], ["N", 1.0, 0.3333, 0.1258], ["Ga", 0.1667, 0.6667, 0.1679], ["Ga", 0.3333, 1.0, 0.1679], ["Ga", 0.1667, 0.1667, 0.1679], ["Ga", 0.3333, 0.5, 0.1679], ["Ga", 0.5, 0.8333, 0.1679], ["Ga", 0.5, 0.3333, 0.1679], ["Ga", 0.6667, 0.6667, 0.1679], ["Ga", 0.8333, 1.0, 0.1679], ["Ga", 0.6667, 0.1667, 0.1679], ["Ga", 0.8333, 0.5, 0.1679], ["Ga", 0.0, 0.8333, 0.1679], ["Ga", 1.0, 0.3333, 0.1679], ["N", 0.0, 0.5, 0.1817], ["N", 0.1667, 0.8333, 0.1817], ["N", 0.0, 0.0, 0.1817], ["N", 0.1667, 0.3333, 0.1817], ["N", 0.3333, 0.6667, 0.1817], ["N", 0.3333, 0.1667, 0.1817], ["N", 0.5, 0.5, 0.1817], ["N", 0.6667, 0.8333, 0.1817], ["N", 0.5, 0.0, 0.1817], ["N", 0.6667, 0.3333, 0.1817], ["N", 0.8333, 0.6667, 0.1817], ["N", 0.8333, 0.1667, 0.1817], ["Ga", 0.0, 0.5, 0.2239], ["Ga", 0.1667, 0.8333, 0.2239], ["Ga", 0.0, 0.0, 0.2239], ["Ga", 0.1667, 0.3333, 0.2239], ["Ga", 0.3333, 0.6667, 0.2239], ["Ga", 0.3333, 0.1667, 0.2239], ["Ga", 0.5, 0.5, 0.2239], ["Ga", 0.6667, 0.8333, 0.2239], ["Ga", 0.5, 0.0, 0.2239], ["Ga", 0.6667, 0.3333, 0.2239], ["Ga", 0.8333, 0.6667, 0.2239], ["Ga", 0.8333, 0.1667, 0.2239], ["N", 0.1667, 0.6667, 0.2377], ["N", 0.3333, 1.0, 0.2377], ["N", 0.1667, 0.1667, 0.2377], ["N", 0.3333, 0.5, 0.2377], ["N", 0.5, 0.8333, 0.2377], ["N", 0.5, 0.3333, 0.2377], ["N", 0.6667, 0.6667, 0.2377], ["N", 0.8333, 1.0, 0.2377], ["N", 0.6667, 0.1667, 0.2377], ["N", 0.8333, 0.5, 0.2377], ["N", 0.0, 0.8333, 0.2377], ["N", 1.0, 0.3333, 0.2377], ["H", 0.3333, 1.0, 0.2597], ["H", 0.1667, 0.1667, 0.2597], ["H", 0.3333, 0.5, 0.2597], ["H", 0.5, 0.8333, 0.2597], ["H", 0.6667, 0.6667, 0.2597], ["H", 0.6667, 0.1667, 0.2597], ["H", 0.8333, 0.5, 0.2597], ["H", 0.0, 0.8333, 0.2597], ["H", 1.0, 0.3333, 0.2597], ["Mg", 0.9866, 0.7035, 0.7722], ["O", 0.6868, 0.9237, 0.852], ["O", 0.2265, 0.6313, 0.8943], ["O", 0.5155, 0.2219, 0.7006], ["Mg", 0.3496, 0.6821, 0.7165], ["Mg", 0.1667, 0.6725, 0.6662], ["O", 0.4693, 0.3052, 0.9127], ["O", 0.2884, 0.9044, 0.7618], ["Mg", 0.4838, 0.8442, 0.831], ["O", 0.8245, 0.9949, 0.9103], ["Mg", 0.844, 0.8534, 0.7654], ["O", 0.6545, 0.8361, 0.9613], ["Mg", 0.3494, 0.8474, 0.9449], ["O", 0.4962, 0.8484, 0.9133], ["O", 0.6711, 0.6915, 0.7479], ["O", 0.8084, 0.4804, 0.9181], ["P", 0.542, 0.3609, 0.8262], ["O", 0.8489, 0.8473, 0.6929], ["O", 0.3633, 0.33, 0.7018], ["O", 1.0, 0.9874, 0.956], ["Mg", 0.9555, 0.4817, 0.7202], ["Mg", 0.6134, 0.4995, 0.9201], ["Mg", 0.7276, 0.8002, 0.8222], ["Mg", 0.1848, 0.9875, 0.9422], ["Mg", 0.8429, 0.6717, 0.7134], ["P", 0.3042, 0.5545, 0.885], ["P", 0.1269, 0.6812, 0.8228], ["O", 0.6598, 0.6896, 0.9136], ["O", 0.3313, 0.1658, 0.9606], ["O", 0.8537, 0.2276, 0.7948], ["O", 0.1827, 0.345, 0.6455], ["O", 0.5049, 0.0184, 0.9619], ["O", 0.6725, 0.5369, 0.6921], ["O", 0.6143, 0.343, 0.7986], ["O", 0.5031, 0.5153, 0.6457], ["Mg", 0.8506, 0.01, 0.6608], ["O", 0.4227, 0.39, 0.8161], ["O", 0.2123, 0.088, 0.8095], ["Mg", 0.0343, 0.4112, 0.785], ["O", 0.1922, 0.3948, 0.8033], ["Mg", 0.7017, 0.1908, 0.6623], ["O", 0.479, 0.9785, 0.7993], ["O", 0.3425, 0.6902, 0.6453], ["O", 0.1522, 0.8326, 0.8202], ["O", 0.6509, 0.4807, 0.8443], ["P", 0.4393, 0.9424, 0.7665], ["Mg", 0.971, 0.1669, 0.9381], ["O", 0.3165, 0.6568, 0.9593], ["O", 0.1435, 0.2035, 0.7552], ["Mg", 0.3463, 0.5499, 0.8264], ["Mg", 0.322, 0.005, 0.6625], ["Mg", 0.3426, 0.8455, 0.8884], ["O", 0.471, 0.2213, 0.8434], ["O", 0.8538, 0.337, 0.6909], ["O", 0.1563, 0.997, 0.6904], ["O", 0.8253, 0.69, 0.7966], ["O", 0.0119, 0.5092, 0.6448], ["Mg", 0.5148, 0.8502, 0.6641], ["O", 0.0044, 0.3315, 0.9121], ["P", 0.4299, 0.2621, 0.7213], ["Mg", 0.6817, 0.6806, 0.6633], ["O", 0.6775, 0.3441, 0.6451], ["Mg", 0.025, 0.2877, 0.8729], ["O", 0.695, 0.3603, 0.963], ["O", 0.3453, 0.8637, 0.6995], ["O", 0.3321, 0.1301, 0.7373], ["Mg", 0.1898, 0.0556, 0.7668], ["O", 0.9952, 0.3459, 0.7438], ["Mg", 0.5255, 0.3617, 0.6647], ["Mg", 0.1522, 0.4831, 0.9373], ["Mg", 0.6085, 0.7941, 0.8884], ["O", 0.5252, 0.7099, 0.8094], ["O", 0.1605, 0.3217, 0.958], ["Mg", 0.0116, 0.0161, 0.7151], ["O", 0.679, 0.0278, 0.6947], ["O", 0.5191, 0.7067, 0.696], ["O", 0.0278, 0.1317, 0.8503], ["Mg", 0.1767, 0.8688, 0.717], ["Mg", 0.4525, 0.1534, 0.8865], ["O", 0.8787, 0.9766, 0.8003], ["Mg", 0.6715, 0.2044, 0.7859], ["Mg", 0.8075, 0.8463, 0.9376], ["O", 0.8275, 0.6255, 0.961], ["O", 0.0119, 0.0108, 0.6431], ["O", 0.514, 0.3798, 0.7441], ["O", 0.3107, 0.9805, 0.9108], ["Mg", 0.3026, 0.3717, 0.772], ["O", 0.5094, 0.0209, 0.6477], ["O", 0.8294, 0.221, 0.8622], ["Mg", 0.8835, 0.9696, 0.8731], ["Mg", 0.3367, 0.5238, 0.6619], ["Mg", 0.8455, 0.6333, 0.8378], ["O", 0.1963, 0.5202, 0.6946], ["O", 0.4624, 0.8253, 0.7547], ["Mg", 0.9481, 0.146, 0.7691], ["Mg", 0.5281, 0.5478, 0.7177], ["Mg", 0.852, 0.1161, 0.8283], ["O", 0.1699, 0.8354, 0.6446], ["O", 0.3482, 0.1852, 0.6463], ["Mg", 0.4951, 0.6706, 0.9414], ["O", 0.6775, 0.8467, 0.6448], ["P", 0.8297, 0.4926, 0.9507], ["Mg", 0.5089, 0.6862, 0.7682], ["Mg", 0.8437, 0.5051, 0.6637], ["O", 0.965, 0.495, 0.9607], ["O", 0.078, 0.6094, 0.7924], ["O", 0.446, 0.9713, 0.8568], ["Mg", 0.8602, 0.1817, 0.7136], ["O", 0.3613, 0.5308, 0.7455], ["Mg", 0.0234, 0.9501, 0.8237], ["O", 0.0287, 0.8771, 0.7494], ["O", 0.0272, 0.1874, 0.6938], ["Mg", 0.0089, 0.8474, 0.6632], ["O", 0.18, 0.8327, 0.9616], ["O", 0.8177, 0.1511, 0.9604], ["O", 0.2218, 0.4319, 0.8634], ["O", 0.2667, 0.6887, 0.8301], ["O", 0.8592, 0.5536, 0.7465], ["O", 0.8457, 0.0078, 0.7397], ["Mg", 0.6463, 0.0626, 0.8736], ["Mg", 0.1609, 0.354, 0.7211], ["O", 0.0069, 0.601, 0.8438], ["Mg", 0.016, 0.3457, 0.6642], ["O", 0.4986, 0.501, 0.9585], ["Mg", 0.3418, 0.0193, 0.8253], ["Mg", 0.6971, 0.8651, 0.7138], ["O", 0.625, 0.1606, 0.9069], ["Mg", 0.1727, 0.1703, 0.6648], ["Mg", 0.6549, 0.0056, 0.9386], ["Mg", 0.6936, 0.5237, 0.7677], ["Mg", 0.2044, 0.2484, 0.8272], ["Mg", 0.3399, 0.3335, 0.9404], ["Mg", 0.8206, 0.312, 0.9007], ["O", 0.8769, 0.8171, 0.8507], ["O", 0.437, 0.6522, 0.8671], ["O", 0.3363, 0.5004, 0.9129], ["O", 0.0194, 0.6748, 0.6976], ["O", 0.8466, 0.6752, 0.6448], ["O", 0.8532, 0.176, 0.6436], ["Mg", 0.5194, 0.0423, 0.71], ["O", 0.5533, 0.0819, 0.7525], ["Mg", 0.5083, 0.1802, 0.9408]]}, "structure_after_r2scan": {"lattice_angstrom": [[9.567, 5.524, 0.0], [-9.567, 5.524, 0.0], [0.0, 0.0, 46.394]], "sites_fractional": [["Ga", 0.0022, 0.5031, 0.605], ["Ga", 0.1671, 0.8348, 0.6047], ["Ga", 0.003, 0.0035, 0.6035], ["Ga", 0.1696, 0.3367, 0.6052], ["Ga", 0.3343, 0.6729, 0.605], ["Ga", 0.336, 0.1721, 0.6057], ["Ga", 0.5005, 0.5045, 0.6051], ["Ga", 0.6687, 0.8371, 0.6044], ["Ga", 0.5017, 0.0059, 0.6065], ["Ga", 0.6689, 0.3375, 0.6047], ["Ga", 0.8369, 0.67, 0.6044], ["Ga", 0.8374, 0.1698, 0.6039], ["N", 0.1677, 0.6695, 0.5907], ["N", 0.3353, 0.0042, 0.5918], ["N", 0.1705, 0.1714, 0.5909], ["N", 0.3348, 0.5054, 0.5913], ["N", 0.5019, 0.8395, 0.5916], ["N", 0.5019, 0.3379, 0.5913], ["N", 0.6683, 0.6696, 0.5911], ["N", 0.8351, 0.0023, 0.5903], ["N", 0.6683, 0.1696, 0.5915], ["N", 0.8356, 0.5025, 0.5908], ["N", 0.0025, 0.8364, 0.5904], ["N", 0.0036, 0.3372, 0.5909], ["Ga", 0.1667, 0.6669, 0.5489], ["Ga", 0.3338, 0.0007, 0.5495], ["Ga", 0.1676, 0.1677, 0.549], ["Ga", 0.3334, 0.5007, 0.5492], ["Ga", 0.5001, 0.8345, 0.5493], ["Ga", 0.5001, 0.3339, 0.5492], ["Ga", 0.6668, 0.6669, 0.5491], ["Ga", 0.8335, 0.0002, 0.5486], ["Ga", 0.6664, 0.1667, 0.5492], ["Ga", 0.8338, 0.5002, 0.5489], ["Ga", 0.0004, 0.8335, 0.5487], ["Ga", 0.0009, 0.3341, 0.549], ["N", 0.0, 0.5, 0.535], ["N", 0.1667, 0.8333, 0.535], ["N", 0.0, 0.0, 0.535], ["N", 0.1667, 0.3333, 0.535], ["N", 0.3333, 0.6667, 0.535], ["N", 0.3333, 0.1667, 0.535], ["N", 0.5, 0.5, 0.535], ["N", 0.6667, 0.8333, 0.535], ["N", 0.5, 0.0, 0.535], ["N", 0.6667, 0.3333, 0.535], ["N", 0.8333, 0.6667, 0.535], ["N", 0.8333, 0.1667, 0.535], ["Ga", 0.0, 0.5, 0.4928], ["Ga", 0.1667, 0.8333, 0.4928], ["Ga", 0.0, 0.0, 0.4928], ["Ga", 0.1667, 0.3333, 0.4928], ["Ga", 0.3333, 0.6667, 0.4928], ["Ga", 0.3333, 0.1667, 0.4928], ["Ga", 0.5, 0.5, 0.4928], ["Ga", 0.6667, 0.8333, 0.4928], ["Ga", 0.5, 0.0, 0.4928], ["Ga", 0.6667, 0.3333, 0.4928], ["Ga", 0.8333, 0.6667, 0.4928], ["Ga", 0.8333, 0.1667, 0.4928], ["N", 0.1667, 0.6667, 0.479], ["N", 0.3333, 1.0, 0.479], ["N", 0.1667, 0.1667, 0.479], ["N", 0.3333, 0.5, 0.479], ["N", 0.5, 0.8333, 0.479], ["N", 0.5, 0.3333, 0.479], ["N", 0.6667, 0.6667, 0.479], ["N", 0.8333, 1.0, 0.479], ["N", 0.6667, 0.1667, 0.479], ["N", 0.8333, 0.5, 0.479], ["N", 0.0, 0.8333, 0.479], ["N", 1.0, 0.3333, 0.479], ["Ga", 0.1667, 0.6667, 0.4368], ["Ga", 0.3333, 1.0, 0.4368], ["Ga", 0.1667, 0.1667, 0.4368], ["Ga", 0.3333, 0.5, 0.4368], ["Ga", 0.5, 0.8333, 0.4368], ["Ga", 0.5, 0.3333, 0.4368], ["Ga", 0.6667, 0.6667, 0.4368], ["Ga", 0.8333, 1.0, 0.4368], ["Ga", 0.6667, 0.1667, 0.4368], ["Ga", 0.8333, 0.5, 0.4368], ["Ga", 0.0, 0.8333, 0.4368], ["Ga", 1.0, 0.3333, 0.4368], ["N", 0.0, 0.5, 0.423], ["N", 0.1667, 0.8333, 0.423], ["N", 0.0, 0.0, 0.423], ["N", 0.1667, 0.3333, 0.423], ["N", 0.3333, 0.6667, 0.423], ["N", 0.3333, 0.1667, 0.423], ["N", 0.5, 0.5, 0.423], ["N", 0.6667, 0.8333, 0.423], ["N", 0.5, 0.0, 0.423], ["N", 0.6667, 0.3333, 0.423], ["N", 0.8333, 0.6667, 0.423], ["N", 0.8333, 0.1667, 0.423], ["Ga", 0.0, 0.5, 0.3808], ["Ga", 0.1667, 0.8333, 0.3808], ["Ga", 0.0, 0.0, 0.3808], ["Ga", 0.1667, 0.3333, 0.3808], ["Ga", 0.3333, 0.6667, 0.3808], ["Ga", 0.3333, 0.1667, 0.3808], ["Ga", 0.5, 0.5, 0.3808], ["Ga", 0.6667, 0.8333, 0.3808], ["Ga", 0.5, 0.0, 0.3808], ["Ga", 0.6667, 0.3333, 0.3808], ["Ga", 0.8333, 0.6667, 0.3808], ["Ga", 0.8333, 0.1667, 0.3808], ["N", 0.1667, 0.6667, 0.3671], ["N", 0.3333, 1.0, 0.3671], ["N", 0.1667, 0.1667, 0.3671], ["N", 0.3333, 0.5, 0.3671], ["N", 0.5, 0.8333, 0.3671], ["N", 0.5, 0.3333, 0.3671], ["N", 0.6667, 0.6667, 0.3671], ["N", 0.8333, 1.0, 0.3671], ["N", 0.6667, 0.1667, 0.3671], ["N", 0.8333, 0.5, 0.3671], ["N", 0.0, 0.8333, 0.3671], ["N", 1.0, 0.3333, 0.3671], ["H", 0.3333, 1.0, 0.3451], ["H", 0.1667, 0.1667, 0.3451], ["H", 0.3333, 0.5, 0.3451], ["H", 0.5, 0.8333, 0.3451], ["H", 0.6667, 0.6667, 0.3451], ["H", 0.6667, 0.1667, 0.3451], ["H", 0.8333, 0.5, 0.3451], ["H", 0.0, 0.8333, 0.3451], ["H", 1.0, 0.3333, 0.3451], ["Ga", 0.9979, 0.4966, 0.0024], ["Ga", 0.1661, 0.8287, 0.0001], ["Ga", 0.9977, 0.9955, 0.9969], ["Ga", 0.1652, 0.3276, 0.998], ["Ga", 0.3287, 0.66, 0.9991], ["Ga", 0.3301, 0.1612, 0.0002], ["Ga", 0.4999, 0.4971, 0.9981], ["Ga", 0.6637, 0.8329, 0.0001], ["Ga", 0.4985, 0.9994, 0.0009], ["Ga", 0.6664, 0.3307, 0.0039], ["Ga", 0.8321, 0.6624, 0.0019], ["Ga", 0.8291, 0.1617, 0.9985], ["N", 0.1642, 0.6613, 0.0142], ["N", 0.3313, 0.9972, 0.0148], ["N", 0.1622, 0.1611, 0.0129], ["N", 0.3318, 0.4947, 0.0129], ["N", 0.4949, 0.829, 0.0138], ["N", 0.4983, 0.3309, 0.0136], ["N", 0.6656, 0.6639, 0.0132], ["N", 0.8341, 0.9972, 0.0132], ["N", 0.6666, 0.1646, 0.0147], ["N", 0.8332, 0.4981, 0.0156], ["N", 0.9981, 0.8306, 0.0129], ["N", 0.9989, 0.3296, 0.0128], ["Ga", 0.1672, 0.6666, 0.0561], ["Ga", 0.3333, 1.0, 0.0562], ["Ga", 0.1654, 0.1657, 0.0552], ["Ga", 0.3329, 0.4992, 0.0552], ["Ga", 0.499, 0.8326, 0.0557], ["Ga", 0.4988, 0.3332, 0.056], ["Ga", 0.6659, 0.6662, 0.0556], ["Ga", 0.8342, 0.9998, 0.0553], ["Ga", 0.6669, 0.1655, 0.0564], ["Ga", 0.8338, 0.5003, 0.0573], ["Ga", 0.0003, 0.8343, 0.0555], ["Ga", 0.0001, 0.332, 0.0554], ["N", 0.0, 0.5, 0.0698], ["N", 0.1667, 0.8333, 0.0698], ["N", 0.0, 0.0, 0.0698], ["N", 0.1667, 0.3333, 0.0698], ["N", 0.3333, 0.6667, 0.0698], ["N", 0.3333, 0.1667, 0.0698], ["N", 0.5, 0.5, 0.0698], ["N", 0.6667, 0.8333, 0.0698], ["N", 0.5, 0.0, 0.0698], ["N", 0.6667, 0.3333, 0.0698], ["N", 0.8333, 0.6667, 0.0698], ["N", 0.8333, 0.1667, 0.0698], ["Ga", 0.0, 0.5, 0.112], ["Ga", 0.1667, 0.8333, 0.112], ["Ga", 0.0, 0.0, 0.112], ["Ga", 0.1667, 0.3333, 0.112], ["Ga", 0.3333, 0.6667, 0.112], ["Ga", 0.3333, 0.1667, 0.112], ["Ga", 0.5, 0.5, 0.112], ["Ga", 0.6667, 0.8333, 0.112], ["Ga", 0.5, 0.0, 0.112], ["Ga", 0.6667, 0.3333, 0.112], ["Ga", 0.8333, 0.6667, 0.112], ["Ga", 0.8333, 0.1667, 0.112], ["N", 0.1667, 0.6667, 0.1258], ["N", 0.3333, 1.0, 0.1258], ["N", 0.1667, 0.1667, 0.1258], ["N", 0.3333, 0.5, 0.1258], ["N", 0.5, 0.8333, 0.1258], ["N", 0.5, 0.3333, 0.1258], ["N", 0.6667, 0.6667, 0.1258], ["N", 0.8333, 1.0, 0.1258], ["N", 0.6667, 0.1667, 0.1258], ["N", 0.8333, 0.5, 0.1258], ["N", 0.0, 0.8333, 0.1258], ["N", 1.0, 0.3333, 0.1258], ["Ga", 0.1667, 0.6667, 0.1679], ["Ga", 0.3333, 1.0, 0.1679], ["Ga", 0.1667, 0.1667, 0.1679], ["Ga", 0.3333, 0.5, 0.1679], ["Ga", 0.5, 0.8333, 0.1679], ["Ga", 0.5, 0.3333, 0.1679], ["Ga", 0.6667, 0.6667, 0.1679], ["Ga", 0.8333, 1.0, 0.1679], ["Ga", 0.6667, 0.1667, 0.1679], ["Ga", 0.8333, 0.5, 0.1679], ["Ga", 0.0, 0.8333, 0.1679], ["Ga", 1.0, 0.3333, 0.1679], ["N", 0.0, 0.5, 0.1817], ["N", 0.1667, 0.8333, 0.1817], ["N", 0.0, 0.0, 0.1817], ["N", 0.1667, 0.3333, 0.1817], ["N", 0.3333, 0.6667, 0.1817], ["N", 0.3333, 0.1667, 0.1817], ["N", 0.5, 0.5, 0.1817], ["N", 0.6667, 0.8333, 0.1817], ["N", 0.5, 0.0, 0.1817], ["N", 0.6667, 0.3333, 0.1817], ["N", 0.8333, 0.6667, 0.1817], ["N", 0.8333, 0.1667, 0.1817], ["Ga", 0.0, 0.5, 0.2239], ["Ga", 0.1667, 0.8333, 0.2239], ["Ga", 0.0, 0.0, 0.2239], ["Ga", 0.1667, 0.3333, 0.2239], ["Ga", 0.3333, 0.6667, 0.2239], ["Ga", 0.3333, 0.1667, 0.2239], ["Ga", 0.5, 0.5, 0.2239], ["Ga", 0.6667, 0.8333, 0.2239], ["Ga", 0.5, 0.0, 0.2239], ["Ga", 0.6667, 0.3333, 0.2239], ["Ga", 0.8333, 0.6667, 0.2239], ["Ga", 0.8333, 0.1667, 0.2239], ["N", 0.1667, 0.6667, 0.2377], ["N", 0.3333, 1.0, 0.2377], ["N", 0.1667, 0.1667, 0.2377], ["N", 0.3333, 0.5, 0.2377], ["N", 0.5, 0.8333, 0.2377], ["N", 0.5, 0.3333, 0.2377], ["N", 0.6667, 0.6667, 0.2377], ["N", 0.8333, 1.0, 0.2377], ["N", 0.6667, 0.1667, 0.2377], ["N", 0.8333, 0.5, 0.2377], ["N", 0.0, 0.8333, 0.2377], ["N", 1.0, 0.3333, 0.2377], ["H", 0.3333, 1.0, 0.2597], ["H", 0.1667, 0.1667, 0.2597], ["H", 0.3333, 0.5, 0.2597], ["H", 0.5, 0.8333, 0.2597], ["H", 0.6667, 0.6667, 0.2597], ["H", 0.6667, 0.1667, 0.2597], ["H", 0.8333, 0.5, 0.2597], ["H", 0.0, 0.8333, 0.2597], ["H", 1.0, 0.3333, 0.2597], ["Mg", 0.9802, 0.7, 0.7725], ["O", 0.678, 0.9167, 0.8514], ["O", 0.2214, 0.6202, 0.8943], ["O", 0.5068, 0.2031, 0.7002], ["Mg", 0.3402, 0.6707, 0.7163], ["Mg", 0.16, 0.6678, 0.666], ["O", 0.4678, 0.2989, 0.9125], ["O", 0.2713, 0.8948, 0.7597], ["Mg", 0.4716, 0.8336, 0.8308], ["O", 0.816, 0.9874, 0.9099], ["Mg", 0.8339, 0.8475, 0.7653], ["O", 0.6524, 0.8304, 0.9609], ["Mg", 0.3476, 0.8417, 0.9446], ["O", 0.4911, 0.8407, 0.9128], ["O", 0.6629, 0.6873, 0.7471], ["O", 0.8069, 0.4738, 0.9178], ["P", 0.5303, 0.3531, 0.8257], ["O", 0.8431, 0.8421, 0.6925], ["O", 0.3717, 0.3278, 0.7012], ["O", 0.9979, 0.9841, 0.9555], ["Mg", 0.9457, 0.4738, 0.7203], ["Mg", 0.6114, 0.4934, 0.9191], ["Mg", 0.7163, 0.7915, 0.8217], ["Mg", 0.184, 0.9834, 0.942], ["Mg", 0.8385, 0.6684, 0.7137], ["P", 0.3012, 0.5464, 0.8845], ["P", 0.1154, 0.6715, 0.8229], ["O", 0.6566, 0.6832, 0.913], ["O", 0.3314, 0.1611, 0.9605], ["O", 0.8386, 0.2174, 0.7943], ["O", 0.176, 0.34, 0.6454], ["O", 0.5033, 0.013, 0.9615], ["O", 0.6735, 0.5329, 0.6908], ["O", 0.6045, 0.335, 0.7985], ["O", 0.4968, 0.51, 0.6453], ["Mg", 0.8428, 0.0041, 0.6613], ["O", 0.411, 0.381, 0.8148], ["O", 0.2008, 0.0788, 0.8088], ["Mg", 0.0192, 0.4017, 0.7851], ["O", 0.1755, 0.3813, 0.8031], ["Mg", 0.6933, 0.1857, 0.6626], ["O", 0.4527, 0.9569, 0.799], ["O", 0.3353, 0.6832, 0.6451], ["O", 0.1404, 0.8228, 0.8202], ["O", 0.6376, 0.4743, 0.8437], ["P", 0.4192, 0.9253, 0.7661], ["Mg", 0.9695, 0.1607, 0.9379], ["O", 0.3152, 0.6514, 0.959], ["O", 0.1275, 0.1888, 0.7541], ["Mg", 0.3345, 0.5401, 0.8256], ["Mg", 0.3165, 0.0013, 0.663], ["Mg", 0.335, 0.8366, 0.888], ["O", 0.458, 0.214, 0.8431], ["O", 0.8448, 0.3281, 0.6911], ["O", 0.1518, 0.9922, 0.691], ["O", 0.8167, 0.6847, 0.7964], ["O", 0.0035, 0.504, 0.6449], ["Mg", 0.5077, 0.843, 0.6638], ["O", 0.0021, 0.3227, 0.9115], ["P", 0.4363, 0.2598, 0.7213], ["Mg", 0.6769, 0.6752, 0.6627], ["O", 0.6703, 0.3392, 0.6448], ["Mg", 0.0192, 0.283, 0.8717], ["O", 0.6944, 0.3558, 0.9627], ["O", 0.3353, 0.8507, 0.6987], ["O", 0.3365, 0.1417, 0.7403], ["Mg", 0.1816, 0.0457, 0.7661], ["O", 0.9843, 0.3374, 0.7439], ["Mg", 0.5162, 0.3546, 0.6642], ["Mg", 0.1505, 0.4765, 0.9364], ["Mg", 0.6029, 0.7861, 0.8879], ["O", 0.5144, 0.7012, 0.8087], ["O", 0.16, 0.3173, 0.9578], ["Mg", 0.006, 0.0124, 0.7158], ["O", 0.6702, 0.0156, 0.6942], ["O", 0.5101, 0.6957, 0.6957], ["O", 0.0194, 0.1243, 0.8498], ["Mg", 0.1658, 0.8552, 0.7163], ["Mg", 0.4472, 0.1459, 0.8863], ["O", 0.8669, 0.9691, 0.8], ["Mg", 0.66, 0.1982, 0.784], ["Mg", 0.804, 0.84, 0.937], ["O", 0.827, 0.621, 0.9606], ["O", 0.0051, 0.0063, 0.643], ["O", 0.535, 0.3817, 0.7415], ["O", 0.3037, 0.9727, 0.9101], ["Mg", 0.2838, 0.3545, 0.7722], ["O", 0.5025, 0.0147, 0.6475], ["O", 0.8222, 0.2135, 0.862], ["Mg", 0.8752, 0.9642, 0.8725], ["Mg", 0.3306, 0.5178, 0.662], ["Mg", 0.8344, 0.626, 0.8378], ["O", 0.1874, 0.5107, 0.6945], ["O", 0.4362, 0.8035, 0.7547], ["Mg", 0.936, 0.1372, 0.769], ["Mg", 0.5248, 0.5383, 0.717], ["Mg", 0.8401, 0.1078, 0.8277], ["O", 0.1646, 0.8325, 0.6446], ["O", 0.3406, 0.1793, 0.646], ["Mg", 0.4928, 0.6643, 0.9409], ["O", 0.6708, 0.8406, 0.6444], ["P", 0.8286, 0.4878, 0.9504], ["Mg", 0.4967, 0.6729, 0.7676], ["Mg", 0.834, 0.5022, 0.6642], ["O", 0.964, 0.4903, 0.9603], ["O", 0.0679, 0.601, 0.7924], ["O", 0.439, 0.9647, 0.8567], ["Mg", 0.8507, 0.1724, 0.7136], ["O", 0.3525, 0.5127, 0.7453], ["Mg", 0.0112, 0.9419, 0.8231], ["O", 0.0164, 0.8696, 0.7489], ["O", 0.0191, 0.1807, 0.6935], ["Mg", 0.0021, 0.843, 0.6632], ["O", 0.1796, 0.8293, 0.9615], ["O", 0.8163, 0.1466, 0.96], ["O", 0.2183, 0.4235, 0.863], ["O", 0.2544, 0.6781, 0.8304], ["O", 0.8562, 0.5511, 0.7466], ["O", 0.8344, 0.0005, 0.7393], ["Mg", 0.639, 0.0543, 0.8733], ["Mg", 0.1495, 0.3458, 0.7215], ["O", 0.9938, 0.5901, 0.8435], ["Mg", 0.0084, 0.3403, 0.6644], ["O", 0.4977, 0.4962, 0.9584], ["Mg", 0.3298, 0.0099, 0.8253], ["Mg", 0.6896, 0.8542, 0.7137], ["O", 0.6207, 0.1525, 0.9069], ["Mg", 0.1652, 0.1644, 0.6647], ["Mg", 0.6529, 0.9996, 0.9381], ["Mg", 0.6903, 0.5201, 0.7676], ["Mg", 0.1958, 0.2393, 0.8272], ["Mg", 0.34, 0.3286, 0.9403], ["Mg", 0.8166, 0.3023, 0.901], ["O", 0.8659, 0.8099, 0.8505], ["O", 0.4317, 0.6463, 0.8663], ["O", 0.3367, 0.4933, 0.9121], ["O", 0.0114, 0.6681, 0.697], ["O", 0.8419, 0.6726, 0.644], ["O", 0.8448, 0.1701, 0.6436], ["Mg", 0.5101, 0.0258, 0.7098], ["O", 0.5394, 0.0621, 0.7523], ["Mg", 0.5099, 0.1774, 0.9407]]}, "definitions": "The barrier for holes is the channel's valence edge less the insulator's, and that for electrons is the insulator's conduction edge less the channel's. By our own rule, the glass's valence edge passes over one filled level for every 20 anions, which in oxides usually puts it 0.2 to 0.7 eV under the highest, and with nitrogen can put it further. Its conduction edge passes over up to as many empty levels that are spread over fewer than ten atoms.", "run_times": ["r²SCAN and HSE06 on the channel's crystal (4 atoms): 11 s on 16 vCPUs (Intel Xeon).", "melt, quench and vibrations of the glass with PET-MAD, 6 runs (129 atoms): 1,423 to 2,950 s each on 4 vCPUs (AMD EPYC, Intel Xeon).", "r²SCAN relaxation of the glass in the DFT code, 6 runs (129 atoms): 160 to 413 s each on 16 vCPUs (Intel Xeon).", "levels of the glass in the DFT code, once with HSE06 and twice with dielectric-dependent PBE0, 6 runs (129 atoms): 601 to 779 s each on 16 vCPUs (Intel Xeon).", "melt and quench of the insulator on the channel with PET-MAD, 10 runs (310 atoms): 1,066 to 3,032 s each on 16 vCPUs (AMD EPYC, Intel Xeon).", "r²SCAN relaxation of the stack in the DFT code, 10 runs (400 atoms): 438 to 1,544 s each on 16 vCPUs (Intel Xeon)."]}